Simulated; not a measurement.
{"formula": "InSbO4", "space_group": "P2_1/c", "property": "Seebeck coefficient against doping and temperature", "of": {"carriers": "holes"}, "method": {"name": "Boltzmann equation at a constant relaxation time, on r²SCAN's bands with spin–orbit coupling", "program": "The DFT code and BoltzTraP2 26.3.1", "known_error": "In our only tests with gaps over 1 eV in r²SCAN, on three oxides and TiCoSb, whose gaps reach 2.2 eV, it fell short of all 14 measured coefficients, typically by a third."}, "notes": ["BoltzTraP2 interpolated the bands from 200 k-points that symmetry leaves distinct, and misses further points near the edges by about 1 meV.", "Each mass is that of one parabolic band with as many holes and the same conductivity or Seebeck coefficient.", "The values without an axis are for grains of all orientations side by side. In so low a symmetry the axes are the conductivity's principal ones, which are found anew at each doping and temperature.", "While one sign of carrier conducts, the coefficient depends on how the relaxation time changes with energy, and not on its length. The second set of values has scattering in proportion to the density of states, which in doped crystals missed measurements by more, nearly always falling short, and sometimes had the wrong sign.", "Doping only moves the Fermi level in the static crystal's bands, which is crude at 10²¹ per cm³. Phonon drag and polarons are left out, and whether the crystal can be so doped or so heated isn't calculated.", "The remaining notes are on the crystal's structure and ground state.", "The gap of an oxide of Zn, Cd, In or tetravalent Sn in r²SCAN is often half the real one."], "caution": "Some of these results are doubtful; see the notes after them.", "structure": {"cell": {"a": 5.754, "b": 4.802, "c": 5.691, "beta": 111.22}, "sites": [["In", "2a", 0, 0, 0], ["Sb", "2d", 0.5, 0, 0.5], ["O", "4e", 0.1712, 0.1714, 0.3686], ["O", "4e", 0.3631, 0.7141, 0.6737]], "relaxed_in": "r²SCAN", "starting_structure": "a calculated one from the Alexandria database"}, "values": {"net_doping_per_cm3": [1e+18, 1e+19, 1e+20, 1e+21], "seebeck_coefficient_microvolt_per_K": {"300 K": [568, 372, 187, 64], "600 K": [673, 476, 282, 123], "900 K": [741, 543, 347, 171]}, "seebeck_coefficient_with_scattering_by_density_of_states_microvolt_per_K": {"300 K": [506, 310, 131, 20], "600 K": [600, 402, 210, 51], "900 K": [658, 461, 265, 88]}, "seebeck_coefficient_by_axis_microvolt_per_K": {"best conducting": {"300 K": [574, 377, 192, 69], "600 K": [683, 485, 292, 134], "900 K": [753, 555, 359, 182]}, "second": {"300 K": [566, 369, 184, 59], "600 K": [666, 468, 275, 114], "900 K": [730, 532, 336, 159]}, "third": {"300 K": [561, 364, 180, 60], "600 K": [663, 465, 272, 111], "900 K": [730, 532, 337, 162]}}, "conductivity_over_relaxation_time_1e18_per_ohm_m_s": {"300 K": [0.016, 0.16, 1.5, 12], "600 K": [0.013, 0.13, 1.3, 11], "900 K": [0.011, 0.11, 1.1, 9.3]}, "conductivity_over_relaxation_time_by_axis_1e18_per_ohm_m_s": {"best conducting": {"300 K": [0.02, 0.2, 2.0, 17], "600 K": [0.018, 0.18, 1.8, 16], "900 K": [0.016, 0.16, 1.5, 14]}, "second": {"300 K": [0.019, 0.19, 1.8, 14], "600 K": [0.016, 0.16, 1.5, 12], "900 K": [0.012, 0.12, 1.2, 10]}, "third": {"300 K": [0.008, 0.079, 0.75, 5.5], "600 K": [0.0063, 0.063, 0.61, 4.8], "900 K": [0.0049, 0.049, 0.48, 3.9]}}, "undoped_seebeck_coefficient_microvolt_per_K": {"900 K": -790}, "undoped_seebeck_coefficient_with_scattering_by_density_of_states_microvolt_per_K": {"900 K": -946}, "undoped_seebeck_coefficient_by_axis_microvolt_per_K": {"best conducting": {"900 K": -779}, "second": {"900 K": -744}, "third": {"900 K": -851}}, "undoped_conductivity_over_relaxation_time_1e18_per_ohm_m_s": {"900 K": 0.00019}, "undoped_conductivity_over_relaxation_time_by_axis_1e18_per_ohm_m_s": {"best conducting": {"900 K": 0.00022}, "second": {"900 K": 0.00018}, "third": {"900 K": 0.00018}}, "undoped_carriers_of_each_sign_per_cm3": {"900 K": 1600000000000000.0}, "fermi_level_below_the_valence_band_top_eV": {"300 K": [-0.11, -0.04, 0.03, 0.17], "600 K": [-0.27, -0.15, -0.03, 0.14], "900 K": [-0.47, -0.3, -0.11, 0.1]}, "conductivity_mass_in_electron_masses": {"300 K": [1.8, 1.8, 1.9, 2.3], "600 K": [2.1, 2.1, 2.1, 2.6], "900 K": [2.6, 2.6, 2.6, 3.0]}, "seebeck_mass_in_electron_masses": {"300 K": [1.8, 1.8, 1.8, 2.2], "600 K": [2.0, 2.0, 2.1, 2.3], "900 K": [2.3, 2.3, 2.3, 2.5]}, "highest_power_factor_over_relaxation_time_1e10_W_per_m_K2_s": {"300 K": 5.8, "600 K": 17, "900 K": 27}, "doping_at_that_power_factor_per_cm3": {"300 K": 2e+20, "600 K": 9e+20, "900 K": 1e+21}, "seebeck_coefficient_at_that_power_factor_microvolt_per_K": {"300 K": 128, "600 K": 127, "900 K": 171}, "gap_of_these_bands_eV": 1.68}, "ground_state": {"method": "r²SCAN", "program": "dft", "energy_above_hull_meV_per_atom": 0, "magnetic_order": "none"}, "notes_on_the_results": {"notes": ["The bands have a gap of 1.68 eV, against a gap of 1.68 eV without spin–orbit coupling.", "Within 0.3 eV of their top, the valence bands have maxima at Γ (one valley).", "The undoped values hang on the gap, and the coefficient above all on the assumption that electrons and holes have the same relaxation time. At 900 K they hold only for a perfect crystal, since a real one's defects can outnumber so few carriers. At 900 K the coefficient can be tens of μV/K off, since the sums count no state over 18 kT from the Fermi level. At 300 and 600 K the gap is too wide for the sums to give them.", "The highest power factor is sought among the dopings of 10¹⁷ to 10²¹ per cm³ that give the coefficient the carriers' own sign, and leave the Fermi level within 0.5 eV of the gap. At 900 K it is still rising at one of those limits."]}, "run_times": {"this_property": ["r²SCAN+SOC single point with band energies, 3 runs (12 atoms, 64 k-points): from 11 s (bands at 46 k-points) to 17 s (bands at 96 k-points) on 16 vCPUs (AMD EPYC), summing to 43 s.", "BoltzTraP2, band interpolation and Boltzmann transport (12 atoms, 9 bands, 200 irreducible k-points): 5 s on 4 vCPUs (AMD EPYC).", "BoltzTraP2, band interpolation and search for valleys (12 atoms, 9 bands, 200 irreducible k-points): 3 s on 4 vCPUs (AMD EPYC).", "Together these used 12 vCPU-minutes."]}}